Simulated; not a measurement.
{"formula": "CdMn5Cl12", "space_group": "C2/m", "property": "effective masses", "method": {"name": "r²SCAN+U+rVV10 without spin–orbit coupling or phonons, as the bare bands' conductivity masses, averaged over each edge's carriers at 300 K", "program": "The DFT code and BoltzTraP2 26.3.1"}, "notes": ["The layers lie in the ab plane.", "A carrier's mass is the harmonic mean over directions.", "The distance to the next band is the least at one k-point, among the states within 0.1 eV of the edge.", "A density-of-states mass is that of one band with both spins which would hold as many carriers.", "Spin–orbit coupling splits a degenerate valence top, and can make the holes' density-of-states mass lighter.", "The moments are held in their order, which a real crystal may have lost at 300 K. Another order, even of nearly the same energy, can halve or double a heavy mass.", "Values are capped at 50 mₑ. A heavier mass is only rough, and the interpolation's noise can make it far too light.", "The calculated cell is nearly 3 copies of a smaller one. That folds the bands, so the next band can be the same one, brought from another wavevector.", "These masses can depend strongly on the U, and with the same U two codes differed by a quarter in one of our tests. Real carriers in such a crystal may hop as small polarons, which are left out.", "The remaining notes are on the crystal's structure and ground state.", "In our tests on five chlorides and bromides, the gap in r²SCAN with a U was up to 1.5 eV too narrow.", "r²SCAN+U+rVV10 can choose the wrong magnetic order, or give one to a crystal that really has none."], "caution": "Some of these results are doubtful; see the notes after them.", "values": {"electron_mass_mₑ": 2.0, "electron_masses_by_direction_mₑ": {"along b": 1.3, "along a": 1.3, "normal to the ab plane": "over 50"}, "electron_mass_within_layers_mₑ": 1.3, "electron_density_of_states_mass_mₑ": 4.6, "effective_density_of_conduction_states_at_300_K_per_cm3": 2.5e+20, "distance_to_the_next_conduction_band_of_its_spin_eV": 0.03, "distance_to_the_conduction_bottom_of_the_other_spin_eV": 0.04, "hole_mass_mₑ": 3.1, "hole_masses_by_direction_mₑ": {"along b": 2.0, "along a": 2.0, "normal to the ab plane": "over 50"}, "hole_mass_within_layers_mₑ": 2.0, "hole_density_of_states_mass_mₑ": 4.0, "effective_density_of_valence_states_at_300_K_per_cm3": 2e+20, "distance_to_the_next_valence_band_of_its_spin_eV": 0.0, "distance_to_the_valence_top_of_the_other_spin_eV": 0.09}, "structure": {"cell": {"a": 6.435, "b": 11.145, "c": 11.824, "beta": 79.55}, "sites": [["Cd", "2a", 0, 0, 0], ["Mn", "2d", 0, 0.5, 0.5], ["Mn", "4g", 0, 0.3334, 0], ["Mn", "4h", 0, 0.1667, 0.5], ["Cl", "4i", 0.206, 0, 0.3813], ["Cl", "4i", 0.3841, 0, 0.8781], ["Cl", "8j", 0.2063, 0.3335, 0.3814], ["Cl", "8j", 0.1311, 0.1717, 0.1219]], "relaxed_in": "r²SCAN+U+rVV10 (U = 1.7 eV on Mn)", "starting_structure": "a guess, made by putting other elements into another crystal's structure, and relaxing or resizing it with learned potentials"}, "ground_state": {"method": "r²SCAN+U+rVV10", "program": "dft", "energy_above_hull_meV_per_atom": 2, "magnetic_order": "ferrimagnetic", "kind_of_order_is_decided_in_this_method": false}, "notes_on_the_results": {"notes": ["Electrons: 1.30 mₑ along b, 1.30 along a and 610 normal to the ab plane, with a harmonic mean of 1.95. Within the layers the harmonic mean is 1.30. Their density-of-states mass, that of one band with both spins which would hold as many carriers as all their valleys do, is 4.58 mₑ. At the edge's own wavevector, the next band of its spin lies 0.51 eV higher. Among the states within 0.1 eV of the edge, that vertical distance falls to about 0.03 eV. The other spin's edge lies about 0.04 eV higher.", "Holes: 2.03 mₑ along b, 2.04 along a and 970 normal to the ab plane, with a harmonic mean of 3.05. Within the layers the mass runs from 2.03 mₑ along b to 2.04 along a, with a harmonic mean of 2.04. Their density-of-states mass, that of one band with both spins which would hold as many carriers as all their valleys do, is 4.04 mₑ. Two bands of one spin meet at the edge, to within 5 meV. The other spin's edge lies about 0.09 eV lower.", "The remaining notes are on the crystal's structure and ground state.", "The magnetic order is undecided, since the lowest states are too close to rank with confidence."], "on_the_method": {"known_error": "We have no test on magnets or on bands as narrow as its holes', whose masses depend strongly on the functional and the U, and whose real carriers often hop as small polarons."}}, "run_times": {"this_property": ["r²SCAN+U+rVV10 single point with band energies, 7 runs (18 atoms, 96 k-points, spin-polarised): from 23 s (bands at 1 k-point) to 98 s (bands at 320 k-points) on 16 vCPUs (Intel Xeon), summing to 6.9 min.", "BoltzTraP2, band interpolation and Boltzmann transport (18 atoms, 16 bands, 615 irreducible k-points): 20 s on 4 vCPUs (AMD EPYC).", "Together these used 1.9 vCPU-hours."]}}